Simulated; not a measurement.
{"property": "adsorption energy", "adsorbate": "AlHMe2", "adsorbate_name": "hydridodimethylaluminium", "adsorbate_formula": "C2H7Al", "surface": "bare C54-TiSi₂(001)", "series": ["Adsorption of compounds of Al on bare C54-TiSi₂(001), changing the ligands", "Adsorption of AlHMe2 on bare silicides and aluminides, changing the compound"], "definition": "The energy of the slab with one adsorbate, less those of the relaxed clean slab and the free adsorbate, so that a negative one means binding. It has no zero-point, thermal or spin–orbit term.", "method": "Plane-wave PAW DFT, with a dipole correction and Gaussian smearing of 0.2 eV, extrapolated to none. r²SCAN+rVV10 relaxed the slabs at a cutoff of 570 eV with a shifted 2×2 mesh, and their energies are single points with a Γ-centred 3×3 mesh. rev-vdW-DF2, vdW-DF2 and optB88-vdW each relaxed the lowest structure and its references again, with no search of its own (so a looser form may be lower in it) and with the slab scaled to its own lattice, at 510 eV (570 for vdW-DF2 and optB88-vdW). The free adsorbate is in a box, at Γ with 0.01 eV of smearing, relaxed from a conformer that the learned potential OrbMol chose. The DFT code's cutoffs are the middle of a smooth edge, and its single points have its search for lower electronic states. The slab's runs have no spin.", "slab": "The slab was cut from the bulk crystal, with 4 atomic layers. The lowest 2 are held at the bulk's places. Its cell has 32 Ti and 64 Si, and one adsorbate on one side, which is 0.64 per nm².", "search": "The learned potential PET-MAD with D3 and another learned potential proposed poses from 240 starts and 48 further moves. DFT took a few steps in 13 trials, and went on to relax 5. The search was for the whole molecule, and didn't look for its reactions, whose products may lie much lower. Starts were put in contact, so a barrier may lie between the gas and a structure here.", "known_errors": "This sort of face wasn't checked against measurements. On others r²SCAN+rVV10 mostly bound small adsorbates too strongly, with mean errors of 23% for atoms, radicals and CO on bare metals, 31% for other molecules there and 41% on bare conducting compounds. Against the RPA on its own structures, on Cu, Ru, Mo and TiN, r²SCAN+rVV10 bound molecules more strongly by 0.42 eV on average (44%, in 38 cases), and atoms and radicals by 0.45 eV (12%, in 17). rev-vdW-DF2 did so by 21% and 13%. In 70 random cases, two searches that were at least as thorough as this one differed by over 0.05 eV in five (by up to 1.2 eV, or about 50%), and in a sixth only one of them found a minimum with the molecule whole. So a lower structure is missed in a few per cent or more. In 25 cases, 1.3 to 2 times the area moved the energy by 0.02 eV on average (1%), and 0.19 at most. On ten metallic faces two more held layers moved CO's and O's energies by 0.06 eV on average (2%), and by 0.13 at most.", "notes": ["This four-layer slab takes a slight (2×1) distortion, which is calculated and not a measured one.", "The energies count from a single molecule, but its vapour can be largely dimers or larger clusters, from which it would bind less strongly.", "The energies here count from a higher, metastable form."], "adsorption_energy_eV": {"r²SCAN+rVV10": -2.25, "rev-vdW-DF2": -2.03, "vdW-DF2": null, "optB88-vdW": null}, "why_null": {"vdW-DF2": "The slab doesn't keep its form in that functional, where atoms of the clean one moved by up to 1.0 Å.", "optB88-vdW": "The slab doesn't keep its form in that functional, where atoms of the clean one moved by up to 1.1 Å."}, "agreement": "The 2 functionals agree on the sign. They span 0.22 eV, or 10% of r²SCAN+rVV10's value.", "lower_product_from_another_start": {"about": "So in r²SCAN+rVV10 the whole adsorbate is at best metastable. The barrier to this wasn't calculated and may be high, and other products may lie lower.", "binding": "It is split into C2H6Al (bonded to the surface's Si and Ti) and H (bonded to the surface's Si and Ti). Within the adsorbate 1 Al–H bond opened.", "energy_from_the_same_zero_eV": {"r²SCAN+rVV10": -2.34, "rev-vdW-DF2": -2.16, "vdW-DF2": null, "optB88-vdW": null}, "why_null": {"vdW-DF2": "The slab doesn't keep its form in that functional, where atoms of the clean one moved by up to 1.0 Å.", "optB88-vdW": "The slab doesn't keep its form in that functional, where atoms of the clean one moved by up to 1.1 Å."}}, "log10_of_the_desorption_rate_per_s": {"about": "Only an estimate, which takes the binding energy for the barrier. Its prefactor of 1e16 per second is assumed, and could be off by two or three powers of ten. Each 0.1 eV of error in the energy is about another, and r²SCAN+rVV10 mostly binds too strongly, so the true rate is probably higher, and may lie outside the range. A reaction may come first.", "150 °C": {"r²SCAN+rVV10": -11, "range_over_the_functionals": [-11, -8]}, "300 °C": {"r²SCAN+rVV10": -4, "range_over_the_functionals": [-4, -2]}}, "in_r²SCAN+rVV10": {"geometry": {"about": "A bond here is a distance within 0.4 Å of the sum of two covalent radii, or 0.3 Å with H.", "binding": "2 of its H are each bonded to 1 Ti of the surface; 1 of its C is bonded to 1 Ti of the surface; its Al is bonded to 2 Si and 2 Ti of the surface.", "bonds_to_the_surface": {"adsorbate H (which had bonds to 1 Al) to surface Ti": {"ang": [1.8], "bond_index_ICOBI": [0.42]}, "adsorbate C (which had bonds to 1 Al and 3 H) to surface Ti": {"ang": [2.25], "bond_index_ICOBI": [0.41]}, "adsorbate Al (which had bonds to 2 C and 1 H) to surface Ti": {"ang": [2.95, 3.0], "bond_index_ICOBI": [0.13, 0.16]}, "adsorbate Al (which had bonds to 2 C and 1 H) to surface Si": {"ang": [2.51, 2.56], "bond_index_ICOBI": [0.6, 0.58]}, "adsorbate H (which had bonds to 1 C) to surface Ti": {"ang": [2.13], "bond_index_ICOBI": [0.05]}}, "height_of_its_lowest_Al_over_the_outermost_Si_and_Ti_ang": 2.01, "its_most_changed_bonds_free_and_adsorbed_ang": {"Al–C": [[1.948, 2.23], [1.948, 1.967]], "Al–H": [[1.591, 1.859]], "C–H": [[1.096, 1.113], [1.092, 1.091], [1.096, 1.095], [1.092, 1.093]]}, "angles_free_and_adsorbed_deg": {"at its bonded Al": [[118.6, 119.0, 122.4], [85.7, 92.3, 174.7]]}, "largest_move_in_the_slab_but_for_H_ang": {"Si": 0.26}, "shortest_distance_to_its_periodic_images_ang": 8.66}, "parts_of_the_energy_eV": {"straining_the_slab": 0.29, "straining_the_adsorbate": 2.3, "joining_the_two_in_those_shapes": -4.84}, "rVV10's_term_within_the_whole_eV": -0.33, "bader_charges_e": {"net_on_the_adsorbate's_atoms": 0.11, "at_its_closest_bonds_before_and_after": {"adsorbate H (which had bonds to 1 Al)": [-0.77, -0.68], "adsorbate C (which had bonds to 1 Al and 3 H)": [-0.76, -0.7], "adsorbate H (which had bonds to 1 C)": [-0.01, -0.04], "surface Ti": [1.23, 1.36]}}, "dipole_of_the_free_adsorbate_debye": 0.69, "work_function_clean_and_covered_eV": [3.84, 4.0], "d_band_centre_of_the_clean_site_from_the_fermi_level_eV": {"Ti": 0.96}, "other_relaxed_structures": [{"binding": "2 of its H are each bonded to 1 Ti of the surface; 1 of its C is bonded to 1 Ti of the surface; its Al is bonded to 1 Si and 2 Ti of the surface.", "closest_bonds": ["adsorbate H (which had bonds to 1 Al) to surface Ti, 1.94 Å", "adsorbate C (which had bonds to 1 Al and 3 H) to surface Ti, 2.43 Å"], "energy_from_the_same_zero_eV": -2.14}, {"binding": "1 of its H is bonded to 1 Ti of the surface; its Al is bonded to 1 Si and 1 Ti of the surface.", "closest_bonds": ["adsorbate H (which had bonds to 1 Al) to surface Ti, 1.88 Å", "adsorbate Al (which had bonds to 2 C and 1 H) to surface Ti, 2.92 Å"], "energy_from_the_same_zero_eV": -2.09}], "structure": {"about": "In Å, from the slab's nearest atom, with z along the outward normal.", "cell_ang": [[12.547, 0.0, 0.0], [-1.763, 12.492, 0.0], [0.0, 0.0, 27.0]], "adsorbate": ["Al 0.38 2.26 1.94", "H -0.17 0.50 1.72", "C 1.21 4.30 2.30", "H 1.94 3.83 2.96", "H 0.42 4.73 2.93", "H 1.78 5.16 1.89", "C 0.02 1.98 3.85", "H -0.01 2.88 4.46", "H -0.93 1.45 3.97", "H 0.79 1.32 4.27"], "nearest_atoms_of_the_slab": ["Ti 0.00 0.00 0.00", "Ti 0.87 4.50 0.08", "Si -1.16 2.66 0.00", "Si 2.06 1.83 0.06", "Si 2.70 6.96 -0.12", "Si 3.68 3.87 -0.14", "Si 0.15 7.02 -0.10", "Si -2.78 0.64 -0.12", "Si 0.79 -2.48 -0.11", "Si 2.87 -0.55 -0.09", "Si -1.73 -2.39 -0.11", "Si -1.97 5.06 -0.08"]}}, "as_the_other_functionals_relaxed_it": {"rev-vdW-DF2": {"lattice_longer_by_percent": 0.6, "binding": "1 of its C is bonded to 1 Ti of the surface; 2 of its H are each bonded to 1 Ti of the surface; its Al is bonded to 2 Si and 2 Ti of the surface.", "bond_from_its_C_to_Ti_ang": 2.26}}, "orbital_levels_from_the_vacuum_eV": {"about": "An empty level within 1.2 eV of the vacuum is left out.", "r²SCAN+rVV10": {"free_adsorbate": {"highest_filled": -6.74, "lowest_empty": -1.21}}}, "runs_below": "They are those on the slab with its adsorbate, and any that ran out of memory. The references' had like inputs, and are left out with their warnings. The first steps were stopped after six on purpose, which the DFT code can call a failure.", "run_times": ["relaxations with a learned potential, and not DFT (106 atoms): 29 s on one shared H100.", "search for poses with the learned potential PET-MAD-S 1.6.0 and D3 (106 atoms): 1,544 s on 16 vCPUs (AMD EPYC).", "r²SCAN+rVV10 first steps from several poses in the DFT code, 4 runs (106 atoms): 566 to 1,160 s each on 8 vCPUs (AMD EPYC).", "r²SCAN+rVV10 relaxation, 5 runs (106 atoms): 296 to 1,027 s each on 8 vCPUs (AMD EPYC).", "r²SCAN+rVV10 single point, 4 runs (106 atoms): 276 to 463 s each on 16 vCPUs (AMD EPYC).", "rev-vdW-DF2 relaxation, 2 runs (106 atoms): 267 to 724 s each on 8 vCPUs (AMD EPYC).", "rev-vdW-DF2 single point, 2 runs (106 atoms): 77 to 78 s each on 16 vCPUs (AMD EPYC).", "vdW-DF2 relaxation, 2 runs (106 atoms): 696 to 1,473 s each on 8 vCPUs (AMD EPYC).", "vdW-DF2 single point, 2 runs (106 atoms): 94 to 112 s each on 16 vCPUs (AMD EPYC).", "optB88-vdW relaxation, 2 runs (106 atoms): 428 to 1,003 s each on 8 vCPUs (AMD EPYC).", "optB88-vdW single point, 2 runs (106 atoms): 116 to 123 s each on 16 vCPUs (AMD EPYC)."]}